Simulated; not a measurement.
{"formula": "InAl7N8", "space_group": "Cm", "property": "a dopant's or impurity's charge states, levels and formation energy", "of": {"defect": "Co on In's site"}, "series": ["Guests on In's site in InAl7N8 (Cm)", "Co on In's site in different crystals"], "results": {"r²SCAN": {"method": {"name": "r²SCAN supercell at one k-point, searched from several starting structures in PBEsol, corrected for its size, and set against HSE06's band edges, with the energies of the states that are stable or nearly so from a larger supercell of 128 atoms", "program": "VASP 6.6.1 for the supercells and the alignment of the band edges, and our DFT code for the host's permittivities, gap in HSE06 and competing phases, with our own scripts for the search, the relaxations and the size correction", "known_error": "As it's run here, against 45 measured levels of 3d metals on a site (19 in Si or Ge), this method was 0.21 eV off on average, or 17% of the gap (101% at worst), and mostly too high, where guessing mid-gap is 24% off. Any that it didn't find in the gap (8) count as at its edge. That missed our pass mark, since it often mistook the change from one guest to another. As it's run here, 30 levels of 3d metals were 0.19 eV from measured ones on average, or 22% of their mean depth, and mostly too high. Any that it didn't find in the gap (1) count as at its edge. The tests of the method as it's run here weren't blind: the calculation, and our rules for which values count, were refined after results on those cases had been seen, though nothing was fitted to them. With earlier builds and no larger supercell, a blind test passed our mark on 28 levels of Ti to Cu, nearly all in tetrahedral semiconductors, whose depths were 0.18 eV from measured ones on average (21% of the mean depth), though both in gaps of over 3.5 eV were 0.8 eV too high. Formation energies were checked only for 8 interstitial 3d metals in Si, and were 0.43 eV (16%) from measured ones on average, and mostly too low.", "formation_energies": "They are VASP's, all lowered by 0.02 eV, which is our DFT code's difference from it on single points at a charge of 0, each with its own elements. That is because VASP's PAW files here are lighter."}, "values": {"host_band_gap_in_HSE06_eV": 4.53, "stable_charges": [2, 1, 0, -1], "transition_levels": [{"charges": "+2/+1", "above_valence_band_eV": 0.58, "below_conduction_band_eV": 3.95}, {"charges": "+1/0", "above_valence_band_eV": 1.14, "below_conduction_band_eV": 3.39}, {"charges": "0/-1", "above_valence_band_eV": 2.46, "below_conduction_band_eV": 2.07}], "formation_energy_with_fermi_level_at_valence_band_top_eV": {"+2": -0.77, "+1": -0.19, "0": 0.95, "-1": 3.4, "-2": 8.68}, "formation_energy_with_fermi_level_in_mid_gap_eV": 0.95, "growth_for_these_energies": {"chemical_potentials_from_elements_at_0_K_eV": {"Co": -0.07, "In": 0.0}, "in_equilibrium_with": ["the phases into which the crystal would decompose, in its place", "elemental In", "solid CoIn₃ from the Materials Project", "solid InN from the Materials Project"]}, "unpaired_electrons": {"+2": 0, "+1": null, "0": 4, "-1": 3}, "capture_of_a_carrier": {"charge_before": -1, "captures": "hole", "zero_phonon_line_eV": 2.46, "relaxation_energy_eV": 0.52, "mean_phonon_energy_meV": 84, "huang_rhys_factor": 6.1, "classical_barrier_to_nonradiative_capture_eV": 1.81, "emission_peak_if_radiative_eV": 1.94, "emission_width_at_300_K_eV": 0.51}, "further_charges_may_be_stable": true}, "bader_charges": {"method": "Bader's partition of r²SCAN's density in our DFT code, on VASP's structures and spins, in units of e. They are usually much smaller than formal charges.", "by_the_cell's_charge": {"+2": {"guest": 1.31, "atom_that_it_replaces": 1.54, "nearest_neighbours": [{"element": "N", "count": 4, "mean_charge": -1.86, "in_the_perfect_crystal": -2.27}]}, "+1": {"guest": 1.45, "atom_that_it_replaces": 1.54, "nearest_neighbours": [{"element": "N", "count": 4, "mean_charge": -2.08, "in_the_perfect_crystal": -2.27}]}, "0": {"guest": 1.33, "atom_that_it_replaces": 1.54, "nearest_neighbours": [{"element": "N", "count": 4, "mean_charge": -2.21, "in_the_perfect_crystal": -2.27}]}, "−1": {"guest": 1.07, "atom_that_it_replaces": 1.54, "nearest_neighbours": [{"element": "N", "count": 4, "mean_charge": -2.33, "in_the_perfect_crystal": -2.27}]}}}, "second_code": {"method": "Our DFT code repeated the stable states in r²SCAN as single points on VASP's structures and spins, with its own PAW files and its own energies of the elements. It then searched each for a lower electronic state, with the spin free and the atoms held. The structures, the band edges, any change in a larger supercell and any hydrogen-like estimate are taken from the first calculation, so those aren't checked.", "levels_above_valence_band": {"(+2/+1)": {"VASP_eV": 0.58, "dft_eV": 0.59, "difference_as_percent_of_the_gap": 0.2}, "(+1/0)": {"VASP_eV": 1.14, "dft_eV": 1.16, "difference_as_percent_of_the_gap": 0.4}, "(0/−1)": {"VASP_eV": 2.46, "dft_eV": 2.49, "difference_as_percent_of_the_gap": 0.7}}, "formation_energy_from_the_elements_in_mid_gap": {"VASP_eV": 0.89, "dft_eV": 0.87, "difference_as_percent": -2.1}, "search_by_charge": {"+2": "It found no state more than 0.05 eV lower.", "+1": "It found no state more than 0.05 eV lower.", "0": "It found no state more than 0.05 eV lower.", "−1": "It found no state more than 0.05 eV lower."}}}, "HSE06": {"method": {"name": "HSE06 supercell at one k-point, with the atoms relaxed from where r²SCAN left them after a search in PBEsol, and also from where the other hybrid did, and corrected for its size, with r²SCAN's changes of energy in a larger supercell of 128 atoms", "program": "Our DFT code, after the semilocal runs in VASP 6.6.1, with our own scripts for the search, the relaxations and the size correction", "known_error": "As it's run here, against 45 measured levels of 3d metals on a site (19 in Si or Ge), this method was 0.18 eV off on average, or 16% of the gap (101% at worst), where guessing mid-gap is 24% off. Any that it didn't find in the gap (7) count as at its edge. That missed our pass mark, since it often mistook the change from one guest to another. As it's run here, 30 levels of 3d metals were 0.18 eV from measured ones on average, or 21% of their mean depth. Any that it didn't find in the gap (5) count as at its edge. The tests of the method as it's run here weren't blind: the calculation, and our rules for which values count, were refined after results on those cases had been seen, though nothing was fitted to them."}, "values": {"host_band_gap_eV": 4.54, "stable_charges": [1, 0, -1], "transition_levels": [{"charges": "+1/0", "above_valence_band_eV": 0.51, "below_conduction_band_eV": 4.03}, {"charges": "0/-1", "above_valence_band_eV": 2.08, "below_conduction_band_eV": 2.46}], "capture_of_a_carrier": {"charge_before": 0, "captures": "electron", "zero_phonon_line_eV": 2.46, "relaxation_energy_eV": 0.63, "mean_phonon_energy_meV": 89, "huang_rhys_factor": 7.0, "classical_barrier_to_nonradiative_capture_eV": 1.33, "emission_peak_if_radiative_eV": 1.83, "emission_width_at_300_K_eV": 0.58}}}, "DD-RSH-CAM": {"method": {"name": "DD-RSH-CAM supercell at one k-point, with the atoms relaxed from where r²SCAN left them after a search in PBEsol, and also from where the other hybrid did, and corrected for its size, with r²SCAN's changes of energy in a larger supercell of 128 atoms", "program": "Our DFT code, after the semilocal runs in VASP 6.6.1, with our own scripts for the search, the relaxations and the size correction", "known_error": "As it's run here, against 42 measured levels of 3d metals on a site (19 in Si or Ge), this method was 0.23 eV off on average, or 19% of the gap (89% at worst), where guessing mid-gap is 24% off. Any that it didn't find in the gap (7) count as at its edge. That missed our pass mark, since it often mistook the change from one guest to another. It gave no value for 3 more. As it's run here, 27 levels of 3d metals were 0.44 eV from measured ones on average, or 51% of their mean depth. We count that as a miss. Any that it didn't find in the gap (7) count as at its edge. It gave no value for 3 more, which may be the harder ones. The tests of the method as it's run here weren't blind: the calculation, and our rules for which values count, were refined after results on those cases had been seen, though nothing was fitted to them."}, "values": {"host_band_gap_eV": 5.22, "stable_charges": null, "transition_levels": [{"charges": "+1/0", "above_valence_band_eV": 0.46, "below_conduction_band_eV": 4.76}, {"charges": "0/-1", "above_valence_band_eV": 2.46, "below_conduction_band_eV": 2.75}], "capture_of_a_carrier": {"charge_before": 0, "captures": "electron", "zero_phonon_line_eV": 2.75, "relaxation_energy_eV": 0.73, "mean_phonon_energy_meV": 90, "huang_rhys_factor": 8.1, "classical_barrier_to_nonradiative_capture_eV": 1.39, "emission_peak_if_radiative_eV": 2.02, "emission_width_at_300_K_eV": 0.62}}}}, "formation_energy_from_the_elements_in_mid_gap": {"about": "The guest comes from its element at 0 K, and any atom that it replaces returns to its own, so no compound limits their chemical potentials. The Fermi level is in the middle of HSE06's gap, and each method has its own lowest charge there. The elements have r²SCAN's structures and magnetic orders in each method, but for weak moments and moves worth under 0.05 eV, and any change that r²SCAN found in a larger supercell is added in each. Unless it's noted otherwise, the r²SCAN and rev-vdW-DF2 values are VASP's, shifted by our DFT code's difference from it on single points in r²SCAN. The HSE06 value comes from the same code and supercells as its levels, with no dispersion forces. The rev-vdW-DF2 value comes from single points in VASP on r²SCAN's structures and spins, at each charge within 0.5 eV of the lowest in r²SCAN. HSE06's and rev-vdW-DF2's formation energies haven't been checked against measurements. The charge in mid-gap is 0 in r²SCAN, −1 in HSE06, 0 in rev-vdW-DF2. HSE06's value rests on elemental Co, and a hybrid is poorly suited to a magnetic metal.", "r²SCAN": {"program": "VASP, shifted towards our DFT code", "charge": 0, "energy_eV": 0.87}, "HSE06": {"program": "our DFT code", "charge": -1, "energy_eV": -0.04, "by_charge_with_fermi_level_at_valence_band_top_eV": {"+1": -0.37, "0": 0.14, "−1": 2.23}}, "rev-vdW-DF2": {"program": "VASP, shifted towards our DFT code", "charge": 0, "energy_eV": 1.15}, "agreement": {"on_the_sign": "too near zero to tell", "spread_eV": 1.19, "spread_as_percent_of_the_mean_size": 173}}, "explaining_quantities": {"about": "These are for the first supercell, and the charges that came out stable, except those whose energy is only an estimate. Each functional relaxes from the last one's structure, and stops once it's predicted to gain under 8 meV more (16 in r²SCAN, after its first step), so distances may be a few hundredths of an Å off its own minimum, or still the last one's. One k-point can split bonds that should be equal, by as much as 6% for a soft centre in a narrow gap, and so a splitting of that size doesn't show a real distortion. A guest's move off its site may be false too. Orbitals are Kohn–Sham ones at the supercell's one k-point, which misses the band edges, and count from that functional's own valence-band top with no correction for the cell's charge, so they aren't transition levels. The nearest atoms needn't all be bonded.", "host_band_edges_on_r²SCAN's_structure_with_the_mean_potentials_aligned": {"r²SCAN": {"valence_band_top_eV": 0.0, "conduction_band_bottom_eV": 3.81}, "HSE06": {"valence_band_top_eV": -0.63, "conduction_band_bottom_eV": 3.9}}, "host_static_permittivity_in_r²SCAN_principal_values": [8.3, 8.3, 9.5], "r²SCAN": {"moments_and_shares": "within VASP's atomic spheres", "nearest_atoms_of_the_replaced_atom_Å": {"N": [2.08, 2.08, 2.09, 2.11]}, "by_charge": {"+2": {"nearest_atoms_Å": {"N": [1.8, 1.8, 1.81, 1.82]}, "guest_off_its_site_Å": 0.02, "largest_move_of_a_host_atom_Å": 0.3, "the_cell's_moment_μB": 0, "highest_filled_orbital": {"eV": -0.19, "percent_on_the_guest": 12}, "lowest_empty_orbital": {"eV": 1.06, "percent_on_the_guest": 60}}, "+1": {"is_settled": false, "nearest_atoms_Å": {"N": [1.9, 1.9, 1.91, 1.92]}, "guest_off_its_site_Å": 0.02, "largest_move_of_a_host_atom_Å": 0.2, "the_cell's_moment_μB": 5, "moment_on_the_guest_μB": 3.04, "highest_filled_orbital": {"eV": -0.03, "percent_on_the_guest": 17}, "lowest_empty_orbital": {"eV": 0.89, "percent_on_the_guest": 81}}, "0": {"nearest_atoms_Å": {"N": [1.94, 1.94, 1.95, 1.96]}, "guest_off_its_site_Å": 0.01, "largest_move_of_a_host_atom_Å": 0.16, "the_cell's_moment_μB": 4, "moment_on_the_guest_μB": 2.84, "highest_filled_orbital": {"eV": 0.79, "percent_on_the_guest": 81}, "lowest_empty_orbital": {"eV": 1.53, "percent_on_the_guest": 86}}, "-1": {"nearest_atoms_Å": {"N": [2.0, 2.0, 2.01, 2.02]}, "guest_off_its_site_Å": 0.02, "largest_move_of_a_host_atom_Å": 0.09, "the_cell's_moment_μB": 3, "moment_on_the_guest_μB": 2.47, "highest_filled_orbital": {"eV": 1.94, "percent_on_the_guest": 89}, "lowest_empty_orbital": {"eV": 4.16, "percent_on_the_guest": 84}}}}, "HSE06": {"moments_and_shares": "Hirshfeld's and Voronoi's, in our DFT code", "nearest_atoms_of_the_replaced_atom_Å": {"N": [2.08, 2.08, 2.08, 2.11]}, "by_charge": {"+1": {"nearest_atoms_Å": {"N": [1.88, 1.88, 1.89, 1.9]}, "guest_off_its_site_Å": 0.02, "largest_move_of_a_host_atom_Å": 0.21, "the_cell's_moment_μB": 5, "moment_on_the_guest_μB": 3.18, "highest_filled_orbital": {"eV": -0.14, "percent_on_the_guest": 2}, "lowest_empty_orbital": {"eV": 2.28, "percent_on_the_guest": 75}}, "0": {"nearest_atoms_Å": {"N": [1.92, 1.93, 1.94, 1.96]}, "guest_off_its_site_Å": 0.02, "largest_move_of_a_host_atom_Å": 0.16, "the_cell's_moment_μB": 4, "moment_on_the_guest_μB": 3.0, "highest_filled_orbital": {"eV": 0.12, "percent_on_the_guest": 11}, "lowest_empty_orbital": {"eV": 3.2, "percent_on_the_guest": 80}}, "-1": {"nearest_atoms_Å": {"N": [2.0, 2.0, 2.01, 2.03]}, "guest_off_its_site_Å": 0.01, "largest_move_of_a_host_atom_Å": 0.08, "the_cell's_moment_μB": 3, "moment_on_the_guest_μB": 2.57, "highest_filled_orbital": {"eV": 0.87, "percent_on_the_guest": 70}, "lowest_empty_orbital": {"eV": 5.49, "percent_on_the_guest": 34}}}}, "DD-RSH-CAM": {"moments_and_shares": "Hirshfeld's and Voronoi's, in our DFT code", "nearest_atoms_of_the_replaced_atom_Å": {"N": [2.08, 2.08, 2.08, 2.11]}, "by_charge": {"+3": {"is_settled": false, "nearest_atoms_Å": {"N": [1.95, 1.95, 1.98, 1.99]}, "guest_off_its_site_Å": 0.03, "the_cell's_moment_μB": 1, "moment_on_the_guest_μB": -2.32, "highest_filled_orbital": {"eV": -0.02, "percent_on_the_guest": 0}, "lowest_empty_orbital": {"eV": 1.95, "percent_on_the_guest": 0}}, "+1": {"is_settled": false, "nearest_atoms_Å": {"N": [1.88, 1.88, 1.88, 1.91]}, "guest_off_its_site_Å": 0.02, "largest_move_of_a_host_atom_Å": 0.22, "the_cell's_moment_μB": 5, "moment_on_the_guest_μB": 3.43, "highest_filled_orbital": {"eV": -0.17, "percent_on_the_guest": 0}, "lowest_empty_orbital": {"eV": 3.41, "percent_on_the_guest": 47}}, "0": {"is_settled": false, "nearest_atoms_Å": {"N": [1.93, 1.93, 1.94, 1.96]}, "guest_off_its_site_Å": 0.03, "largest_move_of_a_host_atom_Å": 0.16, "the_cell's_moment_μB": 4, "moment_on_the_guest_μB": 3.29, "highest_filled_orbital": {"eV": -0.05, "percent_on_the_guest": 2}, "lowest_empty_orbital": {"eV": 4.81, "percent_on_the_guest": 62}}, "-1": {"is_settled": false, "nearest_atoms_Å": {"N": [2.02, 2.02, 2.03, 2.05]}, "guest_off_its_site_Å": 0.01, "largest_move_of_a_host_atom_Å": 0.06, "the_cell's_moment_μB": 3, "moment_on_the_guest_μB": 2.74, "highest_filled_orbital": {"eV": 0.47, "percent_on_the_guest": 12}, "lowest_empty_orbital": {"eV": 6.4, "percent_on_the_guest": 1}}}}}, "structure": {"host": {"relaxed_in": "r²SCAN", "relaxed_by": "our DFT code", "cell": {"a": 10.17, "b": 6.315, "c": 7.464, "beta": 132.77}, "sites": [["In", "2a", 0, 0, 0], ["Al", "2a", 0.0872, 0, 0.6678], ["Al", "2a", 0.5008, 0, 0.0076], ["Al", "2a", 0.5767, 0, 0.6676], ["Al", "4b", 0.2497, 0.2528, 0.5039], ["Al", "4b", 0.3373, 0.2498, 0.1753], ["N", "2a", 0.2086, 0, 0.0022], ["N", "2a", 0.277, 0, 0.6695], ["N", "2a", 0.6919, 0, 0.0059], ["N", "2a", 0.7506, 0, 0.6437], ["N", "4b", 0.0273, 0.2674, 0.1858], ["N", "4b", 0.439, 0.2528, 0.5054]], "starting_structure": "an ordered model of a disordered alloy, made by putting other elements into a structure from the Materials Project or the Crystallography Open Database and relaxing it with the learned potential PET-OMat"}, "defect_in_r²SCAN": {"supercell_vectors_Å": [[-5.07, 6.315, 5.478], [5.07, 6.315, -5.478], [-5.1, 6.315, -5.481]], "the_16_nearest_atoms_from_the_guest_by_charge_Å": {"+2": [["N", -0.57, 1.47, 0.87], ["N", -0.57, -1.48, 0.87], ["N", -0.62, 0.0, -1.7], ["N", 1.82, 0.0, 0.01], ["Al", 2.48, 1.61, 0.96], ["Al", 2.49, -1.62, 0.96], ["Al", 0.01, 1.6, -2.69], ["Al", -2.57, -1.54, 0.92], ["Al", -2.57, 1.53, 0.91], ["Al", 0.01, -1.61, -2.69], ["Al", 2.52, 0.0, -1.87], ["Al", 0.02, 3.16, -0.03], ["Al", 0.02, -3.16, -0.03], ["Al", 0.02, 1.54, 2.76], ["Al", 0.02, -1.55, 2.76], ["Al", -2.64, 0.0, -1.79]], "+1, not settled": [["N", -0.6, 1.55, 0.92], ["N", -0.6, -1.55, 0.92], ["N", -0.66, 0.0, -1.79], ["N", 1.92, 0.0, 0.0], ["Al", 2.5, -1.59, 0.95], ["Al", 2.5, 1.59, 0.95], ["Al", -2.55, 1.55, 0.92], ["Al", -2.55, -1.55, 0.92], ["Al", -0.01, 1.58, -2.7], ["Al", -0.01, -1.58, -2.7], ["Al", 2.53, 0.0, -1.85], ["Al", -0.01, -3.15, 0.0], ["Al", -0.01, 3.15, 0.0], ["Al", 0.0, -1.56, 2.75], ["Al", 0.0, 1.56, 2.75], ["Al", -2.62, 0.0, -1.8]], "0": [["N", -0.6, 1.6, 0.92], ["N", -0.6, -1.6, 0.92], ["N", -0.7, 0.0, -1.82], ["N", 1.96, 0.0, 0.02], ["Al", -2.51, -1.55, 0.93], ["Al", -2.51, 1.55, 0.93], ["Al", 2.52, 0.0, -1.81], ["Al", 2.5, 1.57, 0.95], ["Al", -0.02, -1.55, -2.69], ["Al", -0.02, 1.55, -2.69], ["Al", 2.5, -1.57, 0.95], ["Al", -0.01, 1.57, 2.72], ["Al", -0.01, -1.57, 2.72], ["Al", -0.02, 3.15, 0.01], ["Al", -0.01, -3.15, 0.01], ["Al", -2.61, 0.0, -1.8]], "-1": [["N", -0.66, 1.62, 0.98], ["N", -0.66, -1.62, 0.98], ["N", -0.73, 0.0, -1.87], ["N", 2.02, 0.0, 0.01], ["Al", 2.47, 1.55, 0.94], ["Al", 2.47, -1.56, 0.94], ["Al", 2.5, 0.0, -1.79], ["Al", -0.06, -1.54, -2.68], ["Al", -0.06, 1.54, -2.68], ["Al", -2.53, -1.55, 0.94], ["Al", -2.53, 1.55, 0.94], ["Al", -0.06, -3.12, 0.04], ["Al", -0.06, 3.12, 0.04], ["Al", -0.04, 1.58, 2.73], ["Al", -0.04, -1.58, 2.73], ["Al", -2.6, 0.0, -1.8]]}}}, "notes": {"on all the methods": ["Charges from +4 to −4 were calculated, in a supercell of 64 atoms whose images lie 9.8 Å apart. There, at one mean-value k-point, away from Γ, VASP relaxed 85 defect structures with PBEsol, and then, with r²SCAN, the best at each charge that the defect held. A relaxation stops, often at its first step in the second functional, once it is predicted to gain under 4 meV more in the first or 8 meV in the second (16 after its first step), and that gain is counted. One that runs out of steps may have up to 50 meV left. The size correction (after Kumagai and Oba) uses a static permittivity of 8.3 to 9.5 by axis. Of the structures in PBEsol, 16 began from random distortions, at charges of +2, +1, 0 and −1. Where PBEsol left other forms near the best there, the lowest few were relaxed in r²SCAN too. Last, five in PBEsol began from the best structure of a nearby charge. That stage found no clearly lower state that is counted.", "An electron that might trap itself beside it wasn't sought.", "Only the nearest neighbours are listed, so longer bonds may be left out.", "Every value leaves out spin–orbit coupling, which in r²SCAN hardly changes the host's gap.", "The host was relaxed with its symmetry kept. On a coarser k-mesh that both codes took, VASP's gap with the supercell's PAW files differs from our DFT code's in HSE06 by −0.011 eV (−0.2%), and in DD-RSH-CAM by −0.041 eV (−0.8%). The conduction-band bottom is set by our DFT code's gap, so depths below it from VASP's cells would change by as much against VASP's own.", "DD-RSH-CAM's share of exact exchange comes from the electronic permittivity in r²SCAN, and wasn't made self-consistent. Fitted to the screening in the random-phase approximation on r²SCAN's bands, its inverse range is 1.43 Å⁻¹.", "The search can still miss a lower structure. In 91 settled defects of a random sample, twelve further random starting structures at each charge that they held lowered the least energy at some Fermi level by over 0.1 eV in 11, in r²SCAN's first supercell. The median of those falls was 0.4 eV (17% of the gap), and the largest 1.9 eV. Counting unstable charges too, 27 of 424 states fell by over 0.1 eV. This record's values include no such further random structures.", "To scale any error here, 0.1 eV is 2.2% of this crystal's gap in HSE06. The tests and other runs of ours that the methods' notes cite mostly used earlier builds of the programs."], "on r²SCAN": ["At a charge of +4 and +3, HSE06's search found another spin lower, by up to 0.71 eV. That may not have been run or counted in r²SCAN, so its energy there may be too high, and a level wrong or missing.", "Aligned by the mean electrostatic potential, HSE06's valence-band top lies 0.63 eV below r²SCAN's, and its conduction-band bottom 0.09 eV above r²SCAN's, whose gap is 3.81 eV with the supercell's settings. Unless it is said below, a deep level stays put while those edges move, so its depth changes by that edge's shift.", "With r²SCAN, VASP also relaxed the states that are stable or nearly so in a larger supercell, of 128 atoms whose images lie 12.0 Å apart, and corrected them likewise. That changed their energies by +0.11 eV at +2, +0.06 eV at +1, +0.02 eV at 0 and −0.01 eV at −1. The results include those changes, while the structures and the relaxation that follows a capture are the first cell's. Any other charge takes the change of the nearest one that was repeated. Counting from the valence-band top, the first cell alone gave (+2/+1) at 0.64 eV; (+1/0) at 1.18 eV; (0/−1) at 2.48 eV.", "At a charge of 0, with four unpaired electrons and 79% of the atoms' spin on one Co, it has 4 N at 1.94 to 1.96 Å, where In had 4 N at 2.08 to 2.11 Å. At a charge of −1, with three unpaired electrons and 90% of the atoms' spin on one Co, it has 4 N at 2.01 Å, where In had 4 N at 2.08 to 2.11 Å. At a charge of +1, with five unpaired electrons and 69% of the atoms' spin on one Co, it has 4 N at 1.90 Å, where In had 4 N at 2.08 to 2.11 Å. At a charge of +2, it has 4 N at 1.81 Å, where In had 4 N at 2.08 to 2.11 Å.", "By these energies the crystal can't form from N₂ at 1000 K and 1 bar (−1.03 eV for N), so, of the growths that its competing phases allow, the one that needs the least of that gas is taken, whether or not it is the best. These energies put the crystal 45 meV per atom above its competing phases of other formulas, so it is taken as level with them, which narrows the chemical potentials' range or fixes them.", "At a charge of −1 the defect can capture a hole from the valence-band top, which frees 2.46 eV. The atoms then move, by 0.7 amu^½ Å in mass-weighted distance, and give 0.52 eV to phonons, so the emission peaks at 1.94 eV. Of that relaxation, 0.23 eV is the correction for the cell's size, mostly for the ions' polarisation beyond it. The motion and its forces are only those within the cell. By the forces that set off that motion, the phonons' mean energy is 84 meV, and so the Huang–Rhys factor is 6.1. That makes the band 0.49 eV wide at half its height in the cold, and 0.51 eV at 300 K. The two states' parabolas cross 1.8 eV up, which is the classical barrier to capture without light. Any error in HSE06's gap passes into these energies. Stiff modes rule the phonons' mean energy, so the Huang–Rhys factor is a lower bound. This isn't the light of a transition within Co's own d or f shells, which wasn't calculated. In our tests of an earlier version of this method in GaN, emission peaks were 0.15 to 0.9 eV too low, or 4 to 26% of its gap.", "Where Co has a partly filled d or f shell, its levels are less sure, since r²SCAN misplaces such a shell. The spin isn't settled, since in the first supercell, with one unpaired electron the charge of +1 lies only about 0.09 eV higher than with five.", "With the Fermi level at the valence-band top, the formation energy is 14.79 eV at a charge of −3 and 21.55 eV at −4. By these runs those charges are never stable, and in a larger cell the defect may not keep them.", "No formation energy is given at a charge of +4, where the spin that lay lowest in PBEsol had some of its charge in a band, so that the one that was kept may be an excited state.", "With the Fermi level less than 0.39 eV above the valence-band top, or less than 1.13 eV below the conduction-band bottom, its energy is below zero, so it would form until it had pushed the Fermi level back.", "At a charge of +3, where it isn't stable, the last carriers may be the band's own, which only so small a cell holds near the defect. The level (+2/+1) lies inside r²SCAN's own valence band, and would leave the gap if it moved with that edge to HSE06's. HSE06 often makes so wide a gap too narrow, by a few tenths of an eV or, in the widest, by over 2 eV, so levels may lie further from one edge or both than is given, and one just inside the true gap may be missed. The edges' error also passes into the formation energies of charged states, and of those with a shallow or localised carrier.", "The chemical potentials rest on energies at 0 K in r²SCAN, by our DFT code, of the elements, the host and any competing phases, each relaxed within its symmetry and searched for lower magnetic states in small cells. Those phases were picked from lists of known and predicted crystals by earlier calculations and learned potentials' estimates, so one may have been missed. Unmeasured cells that seem to be only the host with a little of the guest weren't counted."], "on HSE06": ["Our DFT code then relaxed the perfect cell and 14 of the defect's structures in HSE06, on the same lattice. The perfect cell's atoms moved by up to 0.01 Å, which gained 0.01 eV, and the defect's structures were given the same moves beforehand. The valence-band top and the gap of 4.54 eV are HSE06's by our DFT code for the crystal's own cell, whose atoms were relaxed likewise, but on a k-mesh and with its symmetry kept. That widened the gap by 0.01 eV.", "At each structure's end our DFT code searched for a lower electronic state, with the net spin free. The atoms were held in that search, so it can miss a state that is lower only once they have moved. At a charge of +4 the state that counts is that search's, with two unpaired electrons, and lies 0.45 eV below the state with no net spin from which the search began, which is part of its gain on relaxing. At a charge of +3 the state that counts is that search's, with one unpaired electron, and lies 0.71 eV below the state with three unpaired electrons from which the search began, which is part of its gain on relaxing.", "At a charge of +3 the defect was also relaxed from the structure and spin that it has in DD-RSH-CAM, which gave no clearly lower state that it holds tightly. At a charge of +2 the defect was also relaxed from the structure and spin that it has in DD-RSH-CAM, which gave no clearly lower state that it holds tightly.", "With r²SCAN, VASP also relaxed the states that are stable or nearly so in a larger supercell, of 128 atoms whose images lie 12.0 Å apart, and corrected them likewise. That changed their energies by +0.11 eV at +2, +0.06 eV at +1, +0.02 eV at 0 and −0.01 eV at −1. HSE06 wasn't run in that cell, and its energies at those charges are given the same changes. Any other charge takes the change of the nearest one that was repeated.", "As the Fermi level rises through the gap, the defect's charge goes from +1 to 0, then −1. (+1/0) lies 0.51 eV above the valence-band top and 4.03 eV below the conduction-band bottom. (0/−1) lies 2.08 eV above the valence-band top and 2.46 eV below the conduction-band bottom.", "Counting from the valence-band top, the study from r²SCAN's energies, in HSE06's gap of 4.53 eV on r²SCAN's structure, has (+2/+1) at 0.58 eV; (+1/0) at 1.14 eV; (0/−1) at 2.46 eV.", "At a charge of 0, with four unpaired electrons and 75% of the atoms' spin on one Co, it has 4 N at 1.92 to 1.96 Å, where In had 4 N at 2.07 to 2.10 Å. At a charge of +1, with five unpaired electrons and 64% of the atoms' spin on one Co, it has 4 N at 1.89 Å, where In had 4 N at 2.07 to 2.10 Å. At a charge of −1, with three unpaired electrons and 86% of the atoms' spin on one Co, it has 4 N at 2.00 to 2.03 Å, where In had 4 N at 2.07 to 2.10 Å.", "The defect's own relaxation in HSE06 gained 0.49 eV at +4, 0.74 eV at +3, 0.02 eV at +2, 0.01 eV at +1, 0.01 eV at 0, 0.01 eV at −1, 0.01 eV at −2, 0.02 eV at −3 and 0.03 eV at −4.", "At a charge of 0 the defect can capture an electron from the conduction-band bottom, which frees 2.46 eV. The atoms then move, by 0.8 amu^½ Å in mass-weighted distance, and give 0.63 eV to phonons, so the emission peaks at 1.83 eV. Of that relaxation, 0.24 eV is the correction for the cell's size, mostly for the ions' polarisation beyond it. The motion and its forces are only those within the cell. By the forces that set off that motion, the phonons' mean energy is 89 meV, and so the Huang–Rhys factor is 7.0. That makes the band 0.56 eV wide at half its height in the cold, and 0.58 eV at 300 K. The two states' parabolas cross 1.3 eV up, which is the classical barrier to capture without light. Any error in HSE06's gap passes into these energies. Stiff modes rule the phonons' mean energy, so the Huang–Rhys factor is a lower bound. This isn't the light of a transition within Co's own d or f shells, which wasn't calculated. This hybrid's light, as it's calculated here, wasn't checked against measurement.", "Where Co has a partly filled d or f shell, its levels are less sure, since its starting structures and spins come from semilocal functionals, and a hybrid too can misplace such a shell.", "These further numbers aren't settled. Another state at a charge of +4 isn't counted, since a carrier is held only weakly or loosely, and a distortion that wasn't calculated might trap it. If it is counted, then by HSE06's own states, at +4, +3, +2, +1, 0, −1, −2, −3 and −4, the uncounted state at a charge of +4 misses being stable by 1.10 eV. The energy of so spread a hole depends on the cell. At its one k-point, the perfect crystal's highest filled level lies 0.10 eV below the valence-band top, and the hole gains up to 0.19 eV by exchange with itself.", "HSE06 often makes so wide a gap too narrow, by a few tenths of an eV or, in the widest, by over 2 eV, so levels may lie further from one edge or both than is given, and one just inside the true gap may be missed.", "The search can miss holes that are trapped on separate anions, and the hybrid was given a further start for them only where its notes say so, on one choice of atoms. So a state with several holes may lie lower than any here, by some tenths of an eV or more, which would move or add levels on the valence band's side."], "on DD-RSH-CAM": ["Our DFT code then relaxed the perfect cell and 13 of the defect's structures in DD-RSH-CAM, on the same lattice. The perfect cell's atoms moved by up to 0.01 Å, which gained 0.01 eV, and the defect's structures were given the same moves beforehand. The valence-band top and the gap of 5.22 eV are DD-RSH-CAM's by our DFT code for the crystal's own cell, whose atoms were relaxed likewise, but on a k-mesh and with its symmetry kept. That widened the gap by 0.01 eV. DD-RSH-CAM's share of exact exchange falls from 100% at short range to 22% at long range, which is the inverse of the crystal's electronic permittivity, and is half way between at 0.3 Å.", "At a charge of +3 the last holes include some on the host's atoms, up to 6.2 Å from the guest. Where we could compare them in other crystals, most such distant holes were hardly deeper, if at all, than one that is trapped in the perfect crystal. So that charge isn't counted. Whether a charge more positive than +1 is stable isn't known.", "At each structure's end our DFT code searched for a lower electronic state, with the net spin free. The atoms were held in that search, so it can miss a state that is lower only once they have moved. At a charge of +3 the state that counts is that search's, with one unpaired electron, and lies 0.31 eV below the state with three unpaired electrons from which the search began, which is part of its gain on relaxing. At a charge of +2 the state that counts is that search's, with opposed moments and no net spin, and lies 1.48 eV below the state with no net spin from which the search began, which is part of its gain on relaxing. At a charge of −4 the state that counts is that search's, with two unpaired electrons, and lies 1.37 eV below the state with no net spin from which the search began, which is part of its gain on relaxing.", "At a charge of +2 the defect was also relaxed from the structure and spin that it has in HSE06, which gave no clearly lower state that it holds tightly.", "With r²SCAN, VASP also relaxed the states that are stable or nearly so in a larger supercell, of 128 atoms whose images lie 12.0 Å apart, and corrected them likewise. That changed their energies by +0.11 eV at +2, +0.06 eV at +1, +0.02 eV at 0 and −0.01 eV at −1. DD-RSH-CAM wasn't run in that cell, and its energies at those charges are given the same changes. Any other charge takes the change of the nearest one that was repeated.", "As the Fermi level rises through the gap, the defect's charge seems to go from +3 to +1, then 0, then −1. (+3/+1) isn't settled, and came out 0.04 eV above the valence-band top and 5.18 eV below the conduction-band bottom. It takes more than one electron at once (negative U), and there the charge +2 lies 0.20 eV higher. (+1/0) lies 0.46 eV above the valence-band top and 4.76 eV below the conduction-band bottom. (0/−1) lies 2.46 eV above the valence-band top and 2.75 eV below the conduction-band bottom.", "Counting from the valence-band top, the study from r²SCAN's energies, in HSE06's gap of 4.5 eV, has (+2/+1) at 0.58 eV; (+1/0) at 1.14 eV; (0/−1) at 2.46 eV. That puts (+2/+1) 3.95 eV, (+1/0) 3.39 eV and (0/−1) 2.07 eV below HSE06's conduction-band bottom.", "At a charge of 0, with four unpaired electrons and 82% of the atoms' spin on one Co, it has 4 N at 1.93 to 1.96 Å, where In had 4 N at 2.07 to 2.11 Å. At a charge of +1, with five unpaired electrons and 68% of the atoms' spin on one Co, it has 4 N at 1.88 to 1.91 Å, where In had 4 N at 2.07 to 2.11 Å. At a charge of −1, with three unpaired electrons and 91% of the atoms' spin on one Co, it has 4 N at 2.02 to 2.05 Å, where In had 4 N at 2.07 to 2.11 Å. At a charge of +3, with one unpaired electron and 41% of the atoms' spin on one Co, it has 4 N at 1.95 to 1.99 Å, where In had 4 N at 2.07 to 2.11 Å.", "The defect's own relaxation in DD-RSH-CAM gained 1.33 eV at +4, 0.90 eV at +3, 1.53 eV at +2, 0.01 eV at +1, 0.01 eV at 0, 0.03 eV at −1, 0.48 eV at −2, 0.48 eV at −3 and 1.46 eV at −4.", "At a charge of 0 the defect can capture an electron from the conduction-band bottom, which frees 2.75 eV. The atoms then move, by 0.8 amu^½ Å in mass-weighted distance, and give 0.73 eV to phonons, so the emission peaks at 2.02 eV. Of that relaxation, 0.25 eV is the correction for the cell's size, mostly for the ions' polarisation beyond it. The motion and its forces are only those within the cell. By the forces that set off that motion, the phonons' mean energy is 90 meV, and so the Huang–Rhys factor is 8.1. That makes the band 0.61 eV wide at half its height in the cold, and 0.62 eV at 300 K. The two states' parabolas cross 1.4 eV up, which is the classical barrier to capture without light. Any error in DD-RSH-CAM's gap passes into these energies. Stiff modes rule the phonons' mean energy, so the Huang–Rhys factor is a lower bound. This isn't the light of a transition within Co's own d or f shells, which wasn't calculated. This hybrid's light, as it's calculated here, wasn't checked against measurement.", "Where Co has a partly filled d or f shell, its levels are less sure, since its starting structures and spins come from semilocal functionals, and a hybrid too can misplace such a shell. That near the valence-band top, and at so high a charge, (+3/+1) may not lie in the gap at all, given the error of the correction for the cell's size.", "The search can miss holes that are trapped on separate anions, and the hybrid was given a further start for them only where its notes say so, on one choice of atoms. So a state with several holes may lie lower than any here, by some tenths of an eV or more, which would move or add levels on the valence band's side."]}, "run_times": ["HSE06 single point, with a search for lower states, in our DFT code, 2 runs (64 atoms): 89 to 337 s each on 8 vCPUs (AMD EPYC, Intel Xeon).", "HSE06 relaxation, with a search for lower states, in our DFT code, 15 runs (64 atoms): 68 to 2,725 s each on 8 vCPUs (AMD EPYC, Intel Xeon).", "HSE06 band edges of the host in our DFT code (16 atoms): 20 s on 16 vCPUs (AMD EPYC).", "HSE06 relaxation of the host's own cell in our DFT code (16 atoms): 82 s on 8 vCPUs (Intel Xeon).", "HSE06 band edges of the host in our DFT code (16 atoms): 69 s on 8 vCPUs (Intel Xeon).", "DD-RSH-CAM single point, with a search for lower states, in our DFT code, 2 runs (64 atoms): 201 to 314 s each on 8 vCPUs (AMD EPYC).", "DD-RSH-CAM relaxation, with a search for lower states, in our DFT code, 14 runs (64 atoms): 85 to 7,994 s each on 8 vCPUs (AMD EPYC, Intel Xeon).", "DD-RSH-CAM band edges of the host in our DFT code (16 atoms): 29 s on 16 vCPUs (AMD EPYC).", "DD-RSH-CAM relaxation of the host's own cell in our DFT code (16 atoms): 123 s on 8 vCPUs (Intel Xeon).", "DD-RSH-CAM band edges of the host in our DFT code (16 atoms): 55 s on 8 vCPUs (Intel Xeon).", "HSE06 single point of a reference in our DFT code, 2 runs (1 to 2 atoms): 24 to 349 s each on 8 vCPUs (AMD EPYC).", "r²SCAN single point, with a search for lower states, in our DFT code, 5 runs (64 atoms): 17 to 172 s each on 8 vCPUs (AMD EPYC, Intel Xeon).", "r²SCAN single point of a reference in our DFT code, 2 runs (1 to 2 atoms): 5 to 28 s each on 8 vCPUs (AMD EPYC)."]}